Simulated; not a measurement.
{"formula": "CuSc5Te8", "space_group": "F-43m", "property": "band gap under pressure", "method": {"name": "r²SCAN+rVV10, from cells of slightly less and more volume with the shape and atoms relaxed, at 0 K", "program": "dft", "known_error": "In our tests of r²SCAN on nine mostly stiff crystals without moments, the gap's dE/d ln V was on average 1.0 eV from the measured one and its dE/dP 7 meV per GPa, though a soft crystal's error per GPa can be many times that."}, "notes": ["The slopes leave out spin–orbit coupling, which can change them.", "The remaining notes are on the crystal's structure and ground state.", "r²SCAN+rVV10 puts Cu's and Ag's filled d levels too high, so such a compound's gap is typically 0.6 to 1.1 eV too narrow, and can close.", "With spin–orbit coupling a gap in r²SCAN+rVV10 is usually too narrow, so it needn't be nearer the real one than the gap without."], "structure": {"cell": {"a": 11.921}, "sites": [["Cu", "4a", 0, 0, 0], ["Sc", "4c", 0.25, 0.25, 0.25], ["Sc", "16e", 0.6316, 0.6316, 0.6316], ["Te", "16e", 0.3836, 0.3836, 0.3836], ["Te", "16e", 0.8739, 0.8739, 0.8739]], "relaxed_in": "r²SCAN+rVV10", "starting_structure": "a calculated one from the Alexandria database"}, "values": {"gap_slope_with_pressure_meV_per_GPa": -30.1, "gap_slope_with_log_volume_eV": 1.62, "least_direct_gap_slope_with_log_volume_eV": 1.62, "hydrostatic_bulk_modulus_GPa": 53.9}, "ground_state": {"method": "r²SCAN+rVV10", "program": "dft", "energy_above_hull_meV_per_atom": 70, "band_gap_eV": 0.7, "band_gap_with_spin_orbit_eV": 0.52, "magnetic_order": "none"}, "notes_on_the_results": {"notes": ["With 2% less and more volume (steps of 0.02 in ln V), and the shape and atoms relaxed, the pressure changes by +1.13 and −1.03 GPa, which is a bulk modulus of 53.9 GPa.", "The r²SCAN+rVV10 gap changes by −33 meV when squeezed and by +32 meV when stretched, so dE/d ln V is 1.62 eV and dE/dP is −30.1 meV per GPa.", "The gap stays direct, so the least direct gap has nearly the same slope."]}, "run_times": {"this_property": ["r²SCAN+rVV10 relaxation in a fixed cell, 3 runs (14 atoms, 5×5×5 k-mesh): from 13 s (2 steps) to 32 s (4 steps) on 16 vCPUs (AMD EPYC), summing to 64 s.", "r²SCAN+rVV10 single point with band energies, 3 runs (14 atoms, 4×4×4 k-mesh, bands at 8 k-points): 16 to 17 s each on 4 vCPUs (AMD EPYC), summing to 50 s.", "Together these used 20 vCPU-minutes."]}}